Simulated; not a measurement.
{"formula": "YAlO3", "space_group": "Pnma", "property": "the elastic constants, and the bulk, shear and Young's moduli, in a hybrid", "method": {"name": "small strains in a hybrid, starting from the crystal as relaxed in r²SCANh", "program": "dft", "run_in": "r²SCANh", "as_run": ["The DFT code strained the relaxed crystal in r²SCANh. Its stresses are corrected for a coarse k-mesh by runs of r²SCAN."], "in_general": "The crystal is strained slightly along each independent direction, in the hybrid that relaxed it and its own magnetic order. Each cell's atoms are relaxed on a coarse k-mesh, and r²SCAN's change of stress on a fine one corrects for that, except in a magnetic or correlated insulator, or where a strain nearly closes r²SCAN's gap. The moduli are Hill's means at 0 K. The DFT code relaxes the crystal and each strained cell's atoms, and gives the stresses. Our own scripts combine them and fit the constants."}, "notes": ["The DFT code strained the relaxed crystal in r²SCANh. Its stresses are corrected for a coarse k-mesh by runs of r²SCAN."], "structure": {"cell": {"a": 5.313, "b": 7.358, "c": 5.169}, "sites": [["Y", "4c", 0.0527, 0.25, 0.488], ["Al", "4a", 0, 0, 0], ["O", "4c", 0.4785, 0.25, 0.5835], ["O", "8d", 0.2066, 0.544, 0.7063]], "relaxed_in": "r²SCANh", "starting_structure": "a calculated one from the Materials Project"}, "values": {"bulk_modulus_in_GPa": 215, "shear_modulus_in_GPa": 129, "Young's_modulus_in_GPa": 322}, "notes_on_the_results": {"notes": ["Elastic constants in GPa (atoms relaxed under strains of about 1%, x along a and y in the plane of a and b): C₁₁ = 324, C₁₂ = 140, C₁₃ = 134, C₂₂ = 368, C₂₃ = 150, C₃₃ = 398, C₄₄ = 151, C₅₅ = 110, C₆₆ = 175.", "A polycrystal, by Hill's mean: bulk modulus 215 GPa, shear modulus 129 GPa, Young's modulus 322 GPa, Poisson's ratio 0.25.", "Held at the hybrid's lattice and not its own, and with its atoms relaxed, r²SCAN gives a bulk modulus of 216 GPa and a shear modulus of 128 GPa."]}, "run_times": {"this_calculation": ["r²SCAN relaxation in a fixed cell for the elastic constants, 7 runs (20 atoms, 96 k-points): from 6 s (3 steps) to 28 s (4 steps) on 16 vCPUs, summing to 78 s.", "r²SCANh relaxation in a fixed cell for the elastic constants, 6 runs (20 atoms, 3×3×3 k-mesh, 2 steps): 9 to 13 s each on 16 vCPUs, summing to 62 s.", "r²SCAN single point for the elastic constants, 12 runs (20 atoms): from 3 s (3×3×3 k-mesh) to 11 s (96 k-points) on 4 vCPUs, summing to 87 s.", "Together these used 43 vCPU-minutes."]}}